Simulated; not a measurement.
{"formula": "InCr3Se3", "space_group": "P6_3/m", "property": "altermagnetism and spin splitting", "method": {"name": "r²SCAN", "program": "dft", "known_error": "Its classing of a given order agreed with a second analysis for all 137 antiferromagnets in our tests, so it is as sure as the calculated order and structure."}, "notes": ["These values belong to the calculated collinear order, which may well not be the real one, and another order would have others.", "In the calculated order, spins are opposed in all of the Cr–Cr pairs at 2.88 Å and in none at 3.04 Å. The real crystal's pattern can be another.", "The remaining notes are on the crystal's structure and ground state.", "A non-collinear magnetic order, of which none was calculated, may be lower.", "r²SCAN can choose the wrong magnetic order, or give one to a crystal that really has none.", "r²SCAN puts the magnetic metals Cr, Fe and Co too low in energy beside many of their compounds, so this crystal's energy above the hull may be too high."], "caution": "The crystal's structure or ground state is in some doubt; see the notes after the results.", "values": {"is_altermagnet": false, "largest_spin_moment_within_a_sphere_μB": 3.26}, "structure": {"cell": {"a": 8.878, "c": 4.563}, "sites": [["In", "2c", "1/3", "2/3", 0.25], ["Cr", "6h", 0.0441, 0.2159, 0.25], ["Se", "6h", 0.3584, 0.2855, 0.25]], "relaxed_in": "r²SCAN", "starting_structure": "a guess, made by putting other elements into another crystal's structure, and relaxing or resizing it with learned potentials"}, "ground_state": {"method": "r²SCAN", "program": "dft", "energy_above_hull_meV_per_atom": 90, "magnetic_order": "antiferromagnetic"}, "notes_on_the_results": {"notes": ["It isn't an altermagnet, since a translation takes one spin's atoms to the other's, which makes the two spins' bands the same at every k-point. None of the orders that were searched is one.", "The remaining notes are on the crystal's structure and ground state.", "The crystal's relaxation moved far from the starting structure.", "In its magnetic order, a distortion strains the crystal by up to 0.2%, which is averaged out in the structure that is given.", "Without a U, the gap in r²SCAN of a compound with moments on an open d shell can be several times too narrow."]}}